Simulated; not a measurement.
{"formula": "LaNiO3", "space_group": "Pnma", "property": "electric field gradients and quadrupole couplings", "method": {"name": "r²SCAN+U (U = 2.4 eV on Ni)", "program": "dft", "known_error": "In our tests on 74 crystals, none a known magnet or with a U, 83 quadrupole couplings lay typically 10% from the measured ones, but small ones can be far off, and in four salts with nearly degenerate d orbitals Fe's Mössbauer splittings were mostly 1.6 to 3 times too large."}, "notes": ["The gradients are for atoms at rest. Vzz is the tensor's principal value of largest size. A coupling is the size of eQVzz/h, for the isotope's tabulated quadrupole moment Q (Stone, IAEA, INDC(NDS)-0833, 2021). A site's number counts its element's sites in the structure's order.", "The gradients are those of the magnetic state, whose order, uneven filling of the orbitals or slight distortion can give a site a gradient or an asymmetry that the structure's symmetry forbids. Where it makes a site's atoms differ, the largest is given. An NQR line leaves out the hyperfine field of that order, which would split it.", "The remaining notes are on the crystal's structure and ground state.", "r²SCAN+U can choose the wrong magnetic order, or give one to a crystal that really has none."], "caution": "Some of these results are doubtful; see the notes after them.", "structure": {"cell": {"a": 5.403, "b": 7.67, "c": 5.496}, "sites": [["La", "4c", 0.0086, 0.25, 0.4968], ["Ni", "4a", 0, 0, 0], ["O", "4c", 0.498, 0.25, 0.5625], ["O", "8d", 0.2401, 0.5338, 0.7404]], "relaxed_in": "r²SCAN+U (U = 2.4 eV on Ni)", "starting_structure": "a calculated one from the Alexandria database"}, "values": {"sites": {"La": {"Vzz_1e21_V_per_m2": -7.61, "asymmetry": 0.52, "Vzz_axis": "at 22° to its shortest bond (to O)", "isotope": "139La", "quadrupole_coupling_size_MHz": 37.9, "highest_NQR_line_MHz": 7.89}, "Ni": {"Vzz_1e21_V_per_m2": null}, "O1": {"Vzz_1e21_V_per_m2": 11.5, "asymmetry": 0.01, "isotope": "17O", "quadrupole_coupling_size_MHz": 7.1, "highest_NQR_line_MHz": 2.13}, "O2": {"Vzz_1e21_V_per_m2": 11.8, "asymmetry": 0.03, "isotope": "17O", "quadrupole_coupling_size_MHz": 7.3, "highest_NQR_line_MHz": 2.19}}}, "ground_state": {"method": "r²SCAN+U", "program": "dft", "energy_above_hull_meV_per_atom": 0, "magnetic_order": "ferromagnetic"}, "notes_on_the_results": {"notes": ["In 10²¹ V/m², Vzz comes out as +0.26 (asymmetry 0.61) at Ni. That isn't given as a value, since it changes much with the k-points.", "At O1 and O2, a coarser mesh of k-points may change the gradient by up to a quarter, or by 0.04 × 10²¹ V/m² where it is small.", "The remaining notes are on the crystal's structure and ground state.", "The electrons with a U may settle in several states, and this is the lowest that a search found in this cell.", "The crystal comes out as a metal with its U, which suits insulators: a U favours moments, and an order of charges or orbitals that would open a gap can be missed."]}, "run_times": {"this_property": ["r²SCAN+U single point with electric field gradients, 2 runs (20 atoms, spin-polarised): 65 s (392 k-points) and 1.7 min (840 k-points) on 16 vCPUs (AMD EPYC)."]}}